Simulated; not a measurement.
{"formula": "PdCu2Au2Zn2", "space_group": "C2/m", "property": "orbital make-up of the electronic states", "method": {"name": "r²SCAN, with Löwdin's projections of the states", "program": "our DFT code", "known_error": "In our tests on 61 crystals, our DFT code and VASP agreed within 0.05 eV on a centre and 1 point on a share nine times in ten, but another choice of orbitals often changes a share by 10 to 60% of itself, and typically moves a centre by 0.1 eV, or by 0.3 for an early metal's d and 0.7 for a metal's p."}, "notes": ["Our DFT code projects the states on free atoms' orbitals, made orthogonal by Löwdin's method, and our own script averages over energy, so counts and shares are approximate.", "A shell's centre is the mean energy of the middle 80% of its filled states, over all its element's atoms, and its marks are the means around their 10% and 90% points. Its count includes its share of the bonds, so a formally empty shell has one too.", "In our tests against measurement (in arXiv:1505.05245 and arXiv:2007.11150), r²SCAN put the d states of Zn and Cd 1.6 to 3.2 eV too high.", "Energies are from the Fermi level, and states are counted down to −12 eV, or −17 for Zn 3d. A shell may have gaps between its marks, so its centre is a mean and needn't be a level. Weight in a distant band can pull a mark far out, and the centre too.", "Densities of states are of both spins, and are converged to about 5%, except beside narrow peaks and in dips. Those at the Fermi level are averaged over about 0.1 eV, so beside a steep edge they take in its tail.", "These states are calculated without spin–orbit coupling, which would split Au 5d."], "caution": "Some of these results are doubtful; see the notes after them.", "structure": {"cell": {"a": 8.615, "b": 3.695, "c": 6.383, "beta": 97.49}, "sites": [["Pd", "2a", 0, 0, 0], ["Cu", "4i", 0.4198, 0, 0.2705], ["Au", "4i", 0.1373, 0, 0.4181], ["Zn", "4i", 0.2877, 0, 0.8592]], "relaxed_in": "r²SCAN", "starting_structure": "a calculated one from the Alexandria database"}, "values": {"filled_shells": {"Pd 4d": {"electrons_per_atom": 9.6, "centre_eV": -3.1, "lower_mark_eV": -5.3, "upper_mark_eV": -1.6}, "Cu 3d": {"electrons_per_atom": 9.8, "centre_eV": -2.69, "lower_mark_eV": -4.2, "upper_mark_eV": -1.8}, "Au 5d": {"electrons_per_atom": 9.8, "centre_eV": -4.88, "lower_mark_eV": -6.6, "upper_mark_eV": -2.6}, "Zn 3d": {"electrons_per_atom": 10.0, "centre_eV": -7.59, "lower_mark_eV": -7.9, "upper_mark_eV": -6.8}}, "states_at_the_fermi_level_per_eV_per_atom": 0.28, "mean_states_per_eV_per_atom_in_ranges_from_the_fermi_level": {"−1.5 to 0 eV": 0.37, "−0.3 to 0 eV": 0.3, "0 to 0.3 eV": 0.27, "0 to 1.5 eV": 0.25}, "shares_at_the_fermi_level_percent": {"Cu 3d": 10, "Pd 4d": 9, "Au 5d": 8, "Zn 3d": 1, "the rest": 73}, "states_at_the_fermi_level_per_eV_per_atom_of_its_element": {"Pd 4d": 0.18, "Cu 3d": 0.095, "Au 5d": 0.079, "Zn 3d": 0.007}}, "ground_state": {"method": "r²SCAN", "program": "our DFT code", "energy_above_hull_meV_per_atom": 59, "magnetic_order": "none"}, "notes_on_the_results": {"notes": ["Within 1.5 eV of the Fermi level the density of states, per eV and atom and averaged over about 0.1 eV, is highest (0.65) at the lower end of that range. Within 1.5 eV of the Fermi level it is lowest (0.23) at +0.80 eV.", "The rest of the states lies in shells that aren't named, such as most elements' outer s, or in no orbital, as between the atoms. At the Fermi level it is so large that the named shells are a poor description. Most metals' empty p shells aren't projected on, so their neighbours' counts and shares take in part of that weight."]}, "run_times": {"this_property": ["Our DFT code, r²SCAN single point with density of states (7 atoms, 726 k-points, 3,971-point k-mesh for the density of states): 34 s on 16 vCPUs (AMD EPYC)."]}}